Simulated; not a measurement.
{"formula": "BaAgAuTe2", "space_group": "Cmme", "property": "relaxed structure and formation energy", "method": {"name": "r²SCAN+rVV10", "program": "our DFT code"}, "notes": ["A learned potential took the relaxation's first steps, and DFT finished it. No distortion of lower symmetry was looked for, except any that an order of spins or orbitals brings, so the crystal may be unstable against one.", "The values with spin–orbit coupling rest on a further run, with no atom moved. All the others leave it out. In our tests on six compounds, our DFT code and VASP differed by 0.01 eV per atom on average in the coupling's effect on the formation energy.", "The hull is built from a list of measured and predicted phases of these elements, in the same method. Most of those were relaxed by a learned potential and then loosely by DFT, which in a few left the potential's cell as it was.", "In our tests the cohesive energies of 22 transition metals missed by 0.4 eV per atom on average, and a compound carries its elements' errors in proportion.", "The formation energy is relative to fcc Ag, bcc Ba, fcc Au and trigonal Te.", "Our list of phases has no other structure of this formula, so none was compared.", "r²SCAN+rVV10 puts Cu's and Ag's filled d levels too high, so such a compound's gap is typically 0.6 to 1.1 eV too narrow, and can close."], "caution": "Some of these results are doubtful; see the notes after them.", "structure": {"cell": {"a": 6.243, "b": 15.348, "c": 6.204}, "sites": [["Ag", "4a", 0.25, 0, 0], ["Ba", "4g", 0, 0.25, 0.2598], ["Au", "4d", 0, 0, 0.5], ["Te", "8m", 0, 0.1314, 0.7621]], "relaxed_in": "r²SCAN+rVV10", "before_relaxation": {"source": "a calculated one from the Alexandria database", "space_group": "Cmme", "cell": {"a": 6.355, "b": 15.307, "c": 6.381}, "sites": [["Ag", "4a", 0.25, 0, 0], ["Ba", "4g", 0, 0.25, 0.2609], ["Au", "4d", 0, 0, 0.5], ["Te", "8m", 0, 0.1315, 0.7629]]}}, "values": {"formation_energy_eV_per_atom": -0.815, "energy_above_hull_meV_per_atom": 93, "cohesive_energy_eV_per_atom": 3.66, "band_gap_eV": 0.76, "gap_is_direct": false, "least_direct_gap_eV": 1.01, "density_g_per_cm3": 7.79, "volume_Å3_per_atom": 29.72, "magnetic_order": "none", "formation_energy_with_spin_orbit_eV_per_atom": -0.799, "band_gap_with_spin_orbit_eV": 0.72, "least_direct_gap_with_spin_orbit_eV": 0.89, "dimensions_of_bonding": 3, "is_polar": false, "nearest_neighbours_Å": {"Au–Te": 2.59, "Ag–Te": 2.95, "Ba–Te": 3.58}, "neighbours": {"Ag": "4 Te at 2.95 Å, 2 Ag at 3.12 Å and 4 Au at 3.47 Å [AgTe₄ tetrahedron, angles 94 to 120°]", "Ba": "8 Te (2 at 3.58, 2 at 3.61 and 4 at 3.62 Å) [BaTe₈ cube]", "Au": "2 Te at 2.59 Å (180° apart), 2 Au at 3.12 Å and 4 Ag at 3.47 Å", "Te": "1 Au at 2.59 Å, 2 Ag at 2.95 Å and 4 Ba (1 at 3.58, 1 at 3.61 and 2 at 3.62 Å)"}, "lowest_mixture_of_other_formulas": [{"formula": "Ba3Ag2Te6", "space_group": "Imm2", "share_of_atoms": 0.733, "formation_energy_eV_per_atom": -1.217, "structure_is_from": "our own calculations"}, {"formula": "AgAu3", "space_group": "Pm-3m", "share_of_atoms": 0.267, "formation_energy_eV_per_atom": -0.059, "structure_is_from": "the Materials Project"}], "energy_above_that_mixture_meV_per_atom": 93}, "notes_on_the_results": {"notes": ["In a separate calculation of its elastic constants at 0 K, a strain lowered the structure's energy, so it came out mechanically unstable. These values are for it undistorted.", "Through its 4 Te, Ag shares edges with 2 Ag and 4 Ba, and corners with 8 Ba. Through its 8 Te, Ba shares faces with 4 Ba, edges with 4 Ag and 4 Ba, and corners with 8 Ag. That count leaves out Au.", "No moments survive from a start with parallel spins.", "The band gap is indirect, from the zone-boundary point k = (0, 0, 0.5) to a point near k = (0.4, 1, 0.43). The least direct gap lies at a point near k = (0.37, 1, 0.5). Here k is in the reciprocal axes of the conventional cell."], "on_the_method": {"known_error": "On compounds with a large volume per atom in our tests, it missed measured formation enthalpies by 0.06 eV per atom and volumes by 1.7% on average. Its competing phases and elements may have used any of our builds. Put on one zero, their energies agreed within 0.13 meV per atom in nine of ten, but about one magnetic run in fifty ended in another state."}}, "run_times": {"relaxation_and_ground_state": ["The learned potential PET-MAD, first guess at the structure, which DFT may not use (10 atoms): 14 s on 4 vCPUs (AMD EPYC).", "Our DFT code, r²SCAN+rVV10 single point, 4 runs (10 atoms): from 9 s (36 k-points) to 25 s (144 k-points) on 4 vCPUs (AMD EPYC), summing to 77 s.", "Our DFT code, r²SCAN+rVV10 relaxation (10 atoms, 72 k-points, 5 steps): 11 s on 16 vCPUs (AMD EPYC).", "Our DFT code, r²SCAN+rVV10 single point with band energies (10 atoms, 72 k-points, bands at 98 k-points): 16 s on 16 vCPUs (AMD EPYC).", "Our DFT code, r²SCAN+rVV10 single point with band energies (10 atoms, 72 k-points, bands at 31 k-points): 21 s on 4 vCPUs (AMD EPYC).", "Our DFT code, r²SCAN+rVV10+SOC single point with band energies (10 atoms, 36 k-points, bands at 12 k-points): 14 s on 16 vCPUs (AMD EPYC).", "Together these used 18 vCPU-minutes."]}}